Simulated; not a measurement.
{"formula": "Y5In3", "space_group": "P6_3/mcm", "property": "electron–phonon coupling and superconductivity", "method": {"name": "An attempt at harmonic phonons and their coupling to the electrons by linear response in r²SCAN, without spin–orbit coupling", "program": "dft", "known_error": "In our tests, several metals that have been made had an imaginary phonon in PBEsol, and of the 48 that didn't, three had one in r²SCAN."}, "structure": {"cell": {"a": 9.057, "c": 6.628}, "sites": [["Y", "4d", "1/3", "2/3", 0], ["Y", "6g", 0.2401, 0, 0.25], ["In", "6g", 0.5996, 0, 0.25]], "relaxed_in": "r²SCAN", "starting_structure": "a calculated one from the Open Quantum Materials Database"}, "values": {"electron_phonon_coupling_lambda": null, "superconducting_temperature_K": null}, "ground_state": {"method": "r²SCAN", "program": "dft", "energy_above_hull_meV_per_atom": 21, "magnetic_order": "none"}, "notes_on_the_results": {"notes": ["No value is given. In r²SCAN it has an imaginary harmonic phonon, of 4.7i meV at Γ. The crystal may distort, or be held by its atoms' own motion, or the functional may be wrong. A mode this small can also come from too few k-points. Over the two modes of that frequency, In has 57% of the atoms' mean square displacement and Y 43%. That displacement is 59% along c and 41% in the plane of a and b. Of the mean square motion between In and its nearest neighbours (Y), 2% is along the bonds and the rest across them.", "The remaining notes are on the crystal's structure and ground state.", "Another structure of this formula, one built by analogy in space group I4/mcm, lies 18 meV per atom below the crystal."]}, "run_times": {"this_property": ["r²SCAN single point (16 atoms, 36 k-points): 6 s on 4 vCPUs (AMD EPYC).", "r²SCAN single point (16 atoms, 288 k-points): 14 s on 16 vCPUs (Intel Xeon).", "r²SCAN relaxation (16 atoms, 96 k-points, 2 steps): 13 s on 16 vCPUs (Intel Xeon).", "r²SCAN DFPT electron–phonon coupling with its ground state, Boltzmann resistivity and Eliashberg equations, stopped early after an imaginary phonon (16 atoms, 6×6×6 k-mesh, 2×2×2 q-mesh): 8.4 min on 60 vCPUs (Intel Xeon).", "Together these used 8.6 vCPU-hours."]}}